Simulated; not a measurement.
{"formula": "TiFeH", "space_group": "Pmma", "property": "Bader charges", "method": {"name": "r²SCAN, with Bader's analysis of the density", "program": "our DFT code", "known_error": "In our tests on over 100 crystals, our DFT code's and VASP's mean charges of an element differed by 0.01 e in the median, and by about 0.3 e at most, in perchlorates, where our DFT code's match a calculation with all the electrons."}, "notes": ["A Bader charge is not an oxidation state: in a salt it's usually smaller, and in an alloy it also counts how the atoms share the space.", "Our own script averages the atoms' charges, and gives any maximum of the density on a bond between two like atoms of a non-metal or metalloid to those atoms.", "Electrons between the atoms, as in an electride, count as an atom's unless the density has a maximum there.", "The remaining notes are on the crystal's structure and ground state.", "r²SCAN can give a metal moments that are too large, or that the real one lacks, and can choose the wrong order."], "values": {"mean_charges_e": {"Ti": 1.34, "Fe": -0.76, "H": -0.58}, "mean_basin_volumes_Å3": {"Ti": 9.9, "Fe": 14.9, "H": 4.5}}, "structure": {"cell": {"a": 4.392, "b": 2.996, "c": 4.451}, "sites": [["Ti", "2e", 0.25, 0, 0.2534], ["Fe", "2f", 0.25, 0.5, 0.7084], ["H", "2b", 0, 0.5, 0]], "relaxed_in": "r²SCAN", "starting_structure": "a calculated one from the Materials Project"}, "ground_state": {"method": "r²SCAN", "program": "our DFT code", "energy_above_hull_meV_per_atom": 124, "magnetic_order": "ferromagnetic"}, "run_times": {"this_property": ["Our DFT code, r²SCAN single point with Bader charges (6 atoms, 1,408 k-points, spin-polarised): 78 s on 4 vCPUs (AMD EPYC)."]}}